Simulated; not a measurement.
{"formula": "Ni2Zn", "space_group": "P-3m1", "property": "Bader charges", "method": {"name": "r²SCAN, with Bader's analysis of the density", "program": "our DFT code", "known_error": "In our tests on over 100 crystals, our DFT code's and VASP's mean charges of an element differed by 0.01 e in the median, and by about 0.3 e at most, in perchlorates, where our DFT code's match a calculation with all the electrons."}, "notes": ["Sites are numbered by element in the order of the structure's list, and are given only where an element's atoms differ by 0.05 e or more.", "A Bader charge is not an oxidation state: in a salt it's usually smaller, and in an alloy it also counts how the atoms share the space.", "Our own script averages the atoms' charges, and gives any maximum of the density on a bond between two like atoms of a non-metal or metalloid to those atoms.", "Electrons between the atoms, as in an electride, count as an atom's unless the density has a maximum there."], "caution": "The crystal's structure or ground state is in some doubt; see the notes after the results.", "structure": {"cell": {"a": 3.977, "c": 4.884}, "sites": [["Ni", "1a", 0, 0, 0], ["Ni", "1b", 0, 0, 0.5], ["Ni", "2d", "1/3", "2/3", 0.1674], ["Zn", "2d", "1/3", "2/3", 0.6764]], "relaxed_in": "r²SCAN", "starting_structure": "a calculated one from the Alexandria database"}, "values": {"mean_charges_e": {"Ni": -0.13, "Zn": 0.27}, "charges_of_unlike_sites_e": {"Ni1": -0.07, "Ni2": -0.17, "Ni3": -0.15}, "mean_basin_volumes_Å3": {"Ni": 11.4, "Zn": 10.7}}, "ground_state": {"method": "r²SCAN", "program": "our DFT code", "energy_above_hull_meV_per_atom": 44, "magnetic_order": "ferromagnetic", "kind_of_order_is_decided_in_this_method": false}, "notes_on_the_results": {"notes": ["The remaining notes are on the crystal's structure and ground state.", "Another structure of this formula, one built by analogy with a form of Pd₂Zn, in space group Pnma, lies 16 meV per atom below the crystal.", "The magnetic order is undecided, since the lowest states are too close to rank with confidence. DFT often gives a metal weak moments that the real one lacks, so this one's may not be real."]}, "run_times": {"this_property": ["Our DFT code, r²SCAN single point with Bader charges (6 atoms, 1,920 k-points, spin-polarised): 67 s on 4 vCPUs (AMD EPYC)."]}}